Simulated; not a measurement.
{"material": "amorphous Al₆₀Si₄₀ oxynitride with 10% N", "family": "silicate glasses and oxynitrides", "design": {"base": "Si", "second": "Al", "second_percent": 60, "third": null, "third_percent": 0, "fourth": null, "fourth_percent": 0, "nitrogen": 10}, "nominal_atomic_percent": {"Al": 22.91, "N": 6.18, "O": 55.64, "Si": 15.27}, "method": "One cell of this glass, which learned potentials quenched from the melt and DFT then relaxed. One cell's values scatter about the glass's. Springs kept the hot anions from pairing. So fast a quench leaves more disorder than a real glass has, and the composition may really crystallise or unmix. VASP then calculated the cells in r²SCAN+rVV10 at one k-point, without spin. A cell counts as relaxed if no force is over 0.15 eV/Å. A learned potential proposes how the ions follow a strain or a field, and directions in which it slides are pinned. That can leave one cell's modulus a fifth too high. The moduli are Voigt's averages, an upper bound. Neighbours are counted within 1.32 times the cation's usual distance to its three nearest anions, and their means are over the cations. The mean bond length averages each kind of bond's median. The formation energy is from the elements' crystals and molecules, whose runs had their own cutoff and k-meshes, with no correction. The electrons' responses are plain r²SCAN's. The spectrum is of independent electrons on a finer mesh, with the empty bands raised by HSE06's shift. Tauc's line is fitted where α is 30,000 to 200,000 per cm, and no gap is given where it ends well below the cells' lowest transitions. The index is at 633 nm, from ε∞ in a finite field, with that spectrum's dispersion.", "check_against_measurements": {"summary": "Against measurements on dense films and bulk glasses of oxides and oxynitrides, this method's mean error, and its root-mean-square error in a change, were: density 1% low and 5% (45 cases); Young's modulus 18% low and 21% (29 cases); index 1% high and 3% (34 cases); dielectric constant κ 3% low and 37% (76 cases); Tauc gap 13% low and 23% (31 cases, and 1 with no value). Over amorphous materials of all sorts, they were 1% high and 2% for 50 bond lengths, and 1% high and 13% for 53 coordination numbers. No formation energy or thermal conductivity was compared.", "properties": {"density": {"bar": "met", "least_change_taken_as_resolved": "12%"}, "Young's modulus": {"bar": "missed, with an error in a change of 21% (23% among films), against a bar of 11% and 64% for predicting no change", "least_change_taken_as_resolved": "26%"}, "refractive index": {"bar": "missed, with an error in a change of 4.1% among films, against a bar of 3.5% and 19% for predicting no change", "least_change_taken_as_resolved": "7%"}, "dielectric constant κ": {"bar": "missed, with an error in a change of 37% (45% among films), against a bar of 15% and 90% for predicting no change", "least_change_taken_as_resolved": "45%"}, "Tauc gap": {"bar": "missed, with an error in a change of 23%, against a bar of 9% and 39% for predicting no change", "least_change_taken_as_resolved": "26%"}, "mean bond length": {"bar": "missed, with an error in a change of 2.7% among films, against a bar of 2% and 22% for predicting no change", "least_change_taken_as_resolved": "4%"}, "mean coordination number": {"bar": "missed, with an error in a change of 13% (15% among films), against a bar of 10% and 69% for predicting no change", "least_change_taken_as_resolved": "17%"}}}, "atoms_in_the_cell": {"Al": 22, "N": 6, "O": 54, "Si": 15}, "density_g_per_cm3": 3.042, "youngs_modulus_gpa": 137.031, "mean_coordination": 4.324, "mean_bond_length_angstrom": 1.757, "formation_energy_ev_per_atom": -2.872, "static_dielectric_constant": 7.847, "refractive_index": 1.69, "tauc_gap_ev": 5.741, "bulk_modulus_gpa": 110.427, "shear_modulus_gpa": 52.982, "electronic_dielectric_constant": 2.812, "hse06_gap_between_levels_at_gamma_ev": 4.532, "failures": [], "structure_from_the_learned_potential": {"cubic_cell_side_angstrom": 10.247, "positions_angstrom": {"Al": [[3.402, 3.196, 6.608], [3.984, 3.562, 3.299], [7.501, 6.028, 4.712], [1.414, 1.665, 2.874], [8.504, 9.525, 6.635], [0.47, 2.764, 0.026], [2.05, 5.284, 0.341], [0.519, 3.045, 5.653], [5.181, 4.886, 5.806], [5.573, 7.519, 0.204], [2.098, 5.499, 7.499], [5.359, 1.733, 0.081], [7.802, 6.338, 2.015], [7.632, 3.787, 10.219], [6.778, 7.183, 8.011], [6.337, 1.172, 4.971], [3.535, 0.149, 5.864], [9.123, 8.544, 3.412], [10.069, 0.619, 8.331], [1.447, 8.31, 7.118], [9.464, 5.513, 9.369], [2.705, 8.221, 1.711]], "N": [[6.564, 0.878, 9.203], [4.231, 4.713, 7.492], [9.119, 0.067, 9.88], [3.306, 1.485, 7.035], [0.853, 3.022, 3.856], [1.152, 1.692, 8.946]], "O": [[5.916, 6.072, 9.256], [5.755, 3.541, 9.876], [7.701, 2.864, 1.433], [9.359, 3.683, 9.641], [3.806, 8.049, 0.232], [2.65, 7.308, 8.083], [5.235, 8.207, 8.582], [7.703, 8.746, 8.09], [2.753, 9.684, 8.599], [5.915, 6.752, 1.824], [3.271, 9.752, 2.267], [9.338, 9.626, 5.076], [8.234, 5.737, 8.0], [1.165, 5.169, 9.014], [4.648, 0.708, 4.347], [9.037, 6.343, 5.531], [6.922, 9.77, 5.583], [0.86, 9.111, 1.018], [8.978, 9.95, 2.385], [1.828, 4.006, 6.496], [4.47, 9.012, 6.289], [0.509, 5.534, 3.724], [5.407, 1.004, 1.69], [9.39, 3.77, 6.405], [0.507, 1.335, 6.074], [1.961, 9.445, 5.83], [9.306, 7.361, 1.82], [7.224, 2.258, 3.998], [7.755, 7.389, 3.589], [3.193, 2.018, 2.722], [1.596, 6.834, 1.078], [7.716, 4.883, 3.216], [8.497, 0.948, 7.372], [6.123, 1.841, 6.55], [1.184, 0.218, 3.698], [6.942, 4.72, 5.948], [2.82, 4.705, 2.797], [3.501, 7.166, 2.829], [1.226, 6.67, 6.272], [9.934, 7.21, 9.532], [5.505, 3.673, 2.575], [4.229, 3.578, 5.069], [5.444, 8.403, 3.959], [0.456, 1.495, 1.36], [0.426, 7.946, 4.069], [10.238, 9.264, 7.468], [3.674, 5.08, 10.149], [6.476, 7.252, 6.238], [1.026, 4.095, 1.25], [3.715, 1.665, 9.777], [5.409, 5.901, 4.348], [7.453, 3.296, 8.127], [8.077, 5.482, 0.444], [6.932, 8.619, 0.281]], "Si": [[4.208, 0.69, 2.684], [0.241, 6.596, 4.897], [7.076, 1.701, 7.82], [1.261, 4.353, 2.974], [5.788, 8.574, 5.521], [2.73, 1.161, 8.609], [7.064, 3.355, 2.828], [5.013, 7.026, 3.211], [7.551, 9.727, 9.529], [3.664, 8.363, 8.85], [0.189, 7.625, 0.72], [9.867, 0.069, 1.127], [8.112, 4.385, 7.052], [0.628, 0.005, 5.161], [4.871, 4.768, 9.142]]}}, "structure_relaxed_by_dft": {"cubic_cell_side_angstrom": 10.233, "positions_angstrom": {"Al": [[3.391, 3.184, 6.596], [3.973, 3.566, 3.283], [7.478, 6.034, 4.713], [1.416, 1.657, 2.874], [8.476, 9.52, 6.622], [0.459, 2.753, 0.027], [2.053, 5.264, 0.359], [0.521, 3.029, 5.659], [5.169, 4.869, 5.797], [5.573, 7.496, 0.202], [2.088, 5.495, 7.494], [5.354, 1.73, 0.088], [7.797, 6.333, 2.014], [7.622, 3.784, 10.197], [6.784, 7.167, 7.995], [6.323, 1.185, 4.966], [3.527, 0.134, 5.848], [9.109, 8.54, 3.41], [10.054, 0.637, 8.292], [1.444, 8.3, 7.136], [9.463, 5.504, 9.354], [2.7, 8.21, 1.713]], "N": [[6.547, 0.877, 9.188], [4.233, 4.688, 7.482], [9.11, 0.08, 9.858], [3.298, 1.472, 7.022], [0.859, 3.018, 3.862], [1.152, 1.694, 8.934]], "O": [[5.918, 6.051, 9.236], [5.747, 3.529, 9.875], [7.703, 2.859, 1.428], [9.345, 3.674, 9.618], [3.806, 8.037, 0.24], [2.649, 7.279, 8.081], [5.233, 8.179, 8.57], [7.693, 8.737, 8.077], [2.73, 9.652, 8.579], [5.908, 6.731, 1.821], [3.266, 9.741, 2.259], [9.305, 9.612, 5.06], [8.229, 5.737, 7.985], [1.162, 5.158, 9.013], [4.637, 0.708, 4.347], [9.026, 6.324, 5.524], [6.903, 9.777, 5.576], [0.864, 9.101, 1.018], [8.965, 9.941, 2.381], [1.82, 4.002, 6.494], [4.461, 8.982, 6.279], [0.513, 5.548, 3.706], [5.414, 0.997, 1.691], [9.367, 3.746, 6.391], [0.491, 1.319, 6.079], [1.959, 9.417, 5.834], [9.3, 7.354, 1.822], [7.224, 2.26, 3.995], [7.744, 7.386, 3.584], [3.192, 2.019, 2.714], [1.602, 6.823, 1.07], [7.711, 4.883, 3.215], [8.471, 0.955, 7.359], [6.101, 1.865, 6.537], [1.199, 0.217, 3.709], [6.926, 4.715, 5.942], [2.811, 4.701, 2.756], [3.486, 7.156, 2.839], [1.225, 6.665, 6.272], [9.927, 7.21, 9.509], [5.498, 3.671, 2.566], [4.205, 3.581, 5.051], [5.444, 8.398, 3.939], [0.464, 1.493, 1.362], [0.433, 7.953, 4.072], [10.214, 9.255, 7.443], [3.673, 5.07, 10.139], [6.496, 7.249, 6.213], [1.0, 4.089, 1.249], [3.715, 1.656, 9.76], [5.406, 5.897, 4.35], [7.432, 3.306, 8.125], [8.075, 5.479, 0.444], [6.925, 8.603, 0.283]], "Si": [[4.207, 0.689, 2.681], [0.246, 6.594, 4.895], [7.053, 1.709, 7.809], [1.251, 4.348, 2.97], [5.786, 8.565, 5.504], [2.721, 1.156, 8.593], [7.061, 3.358, 2.821], [5.004, 7.013, 3.205], [7.54, 9.719, 9.518], [3.662, 8.344, 8.842], [0.195, 7.614, 0.718], [9.853, 0.076, 1.121], [8.1, 4.382, 7.041], [0.621, 10.214, 5.163], [4.868, 4.753, 9.129]]}}, "run_times": ["melt and quench on the learned potential PET-MAD-S 1.6 (with VASP's single points, to correct its pressure), 6 runs (97 to 102 atoms): 3,773 to 4,418 s each on 4 vCPUs (AMD EPYC, Intel Xeon).", "r²SCAN+rVV10 relaxation in VASP, 6 runs (97 to 102 atoms): 157 to 330 s each on 16 vCPUs (AMD EPYC, Intel Xeon).", "r²SCAN response to a field in VASP, 4 runs (97 to 102 atoms): 353 to 695 s each on 16 vCPUs (AMD EPYC, Intel Xeon).", "r²SCAN+rVV10 force constants in VASP, 4 runs (97 to 102 atoms): 427 to 609 s each on 16 vCPUs (AMD EPYC, Intel Xeon).", "r²SCAN+rVV10 elastic constants in VASP, 6 runs (97 to 102 atoms): 494 to 707 s each on 16 vCPUs (AMD EPYC, Intel Xeon).", "HSE06 levels in VASP, 4 runs (97 to 102 atoms): 66 to 121 s each on 16 vCPUs (AMD EPYC, Intel Xeon).", "r²SCAN optical spectrum in VASP, 4 runs (97 to 102 atoms): 246 to 450 s each on 16 vCPUs (AMD EPYC, Intel Xeon)."]}